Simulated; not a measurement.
{"formula": "Cu3GaTe4", "space_group": "Pmn2_1", "property": "relaxed structure and formation energy", "method": {"name": "r²SCAN+rVV10", "program": "dft"}, "notes": ["A learned potential took the relaxation's first steps, and DFT finished it. No distortion of lower symmetry was looked for, except any that an order of spins or orbitals brings, so the crystal may be unstable against one.", "The values with spin–orbit coupling rest on a further run, with no atom moved. All the others leave it out.", "The hull is built from a list of measured and predicted phases of these elements, in the same method. Most of those were relaxed by a learned potential and then loosely by DFT, which in a few left the potential's cell as it was.", "In our tests the cohesive energies of 22 transition metals missed by 0.4 eV per atom on average, and a compound carries its elements' errors in proportion.", "The states at the Fermi level are averaged over about 0.1 eV.", "A label such as Cu1 counts that element's sites, in the structure's order.", "The formation energy is relative to fcc Cu, α-Ga and trigonal Te.", "Our list of phases has no other structure of this formula, so none was compared."], "structure": {"cell": {"a": 8.207, "b": 7.154, "c": 6.976}, "sites": [["Cu", "2a", 0, 0.1659, 0], ["Cu", "4b", 0.2492, 0.6665, 0.0011], ["Ga", "2a", 0, 0.8366, 0.4982], ["Te", "2a", 0, 0.179, 0.3609], ["Te", "2a", 0, 0.8354, 0.8761], ["Te", "4b", 0.2433, 0.3383, 0.8626]], "relaxed_in": "r²SCAN+rVV10", "before_relaxation": {"source": "a calculated one from the Alexandria database", "space_group": "Pmn2_1", "cell": {"a": 8.347, "b": 7.253, "c": 7.078}, "sites": [["Cu", "2a", 0, 0.1664, 0], ["Cu", "4b", 0.2489, 0.6667, 0.0003], ["Ga", "2a", 0, 0.8363, 0.4969], ["Te", "2a", 0, 0.1806, 0.361], ["Te", "2a", 0, 0.8352, 0.8762], ["Te", "4b", 0.2426, 0.3381, 0.862]]}}, "values": {"formation_energy_eV_per_atom": -0.179, "energy_above_hull_meV_per_atom": 18, "cohesive_energy_eV_per_atom": 3.36, "band_gap_eV": 0.0, "states_at_fermi_level_per_eV_per_atom": 0.55, "unenhanced_sommerfeld_coefficient_mJ_per_K2_per_mol_of_atoms": 1.29, "density_g_per_cm3": 6.25, "volume_Å3_per_atom": 25.6, "magnetic_order": "none", "formation_energy_with_spin_orbit_eV_per_atom": -0.176, "band_gap_with_spin_orbit_eV": 0.0, "states_at_fermi_level_with_spin_orbit_per_eV_per_atom": 0.51, "dimensions_of_bonding": 3, "is_polar": true, "nearest_neighbours_Å": {"Cu–Te": 2.52, "Ga–Te": 2.63}, "neighbours": {"Cu1": "4 Te (2 at 2.52 and 2 at 2.53 Å) [CuTe₄ tetrahedron, angles 104 to 112°]", "Cu2": "4 Te (1 at 2.52, 2 at 2.53 and 1 at 2.54 Å) [CuTe₄ tetrahedron, angles 106 to 112°]", "Ga": "4 Te (3 at 2.63 and 1 at 2.64 Å) [GaTe₄ tetrahedron]", "Te1": "3 Cu (1 at 2.52 and 2 at 2.53 Å) and 1 Ga at 2.63 Å", "Te2": "3 Cu (1 at 2.52 and 2 at 2.53 Å) and 1 Ga at 2.64 Å", "Te3": "3 Cu (1 at 2.52, 1 at 2.53 and 1 at 2.54 Å) and 1 Ga at 2.63 Å"}, "lowest_mixture_of_other_formulas": [{"formula": "Cu2GaTe3", "space_group": "Cc", "share_of_atoms": 0.75, "formation_energy_eV_per_atom": -0.239, "structure_is_from": "Alexandria"}, {"formula": "CuTe", "space_group": "Pmmn", "share_of_atoms": 0.25, "formation_energy_eV_per_atom": -0.069, "structure_is_from": "the Materials Project"}], "energy_above_that_mixture_meV_per_atom": 18}, "notes_on_the_results": {"notes": ["Through its 4 Te, each Cu shares corners with 8 Cu (Cu–Te–Cu 108 to 114°) and 4 Ga. Through its 4 Te, Ga shares corners with 12 Cu.", "The relaxed crystal is itself among the listed phases, one from Alexandria.", "No lower state came from starting with parallel or opposed spins."], "on_the_method": {"known_error": "On compounds with a large volume per atom in our tests, it missed measured formation enthalpies by 0.06 eV per atom and volumes by 1.7% on average. Its competing phases and elements may have used any of our builds. Put on one zero, their energies agreed within 0.13 meV per atom in nine of ten, but about one magnetic run in fifty ended in another state."}}, "run_times": {"relaxation_and_ground_state": ["The learned potential PET-MAD, first guess at the structure, which DFT may not use (16 atoms): 17 s on 4 vCPUs (AMD EPYC).", "r²SCAN+rVV10 single point, 3 runs (16 atoms, spin-polarised): from 63 s to 3.8 min (both of those: 96 k-points, light settings) on 4 vCPUs (AMD EPYC), summing to 6.0 min.", "r²SCAN+rVV10 single point, 6 runs: from 9 s (16 atoms, 96 k-points, light settings) to 35 s (32 atoms, 48 k-points, spin-polarised, light settings) on 16 vCPUs (AMD EPYC), summing to 2.4 min.", "r²SCAN+rVV10 single point, 3 runs (16 atoms, 96 k-points, spin-polarised, light settings): 3 to 4 s each on one H100 GPU, summing to 11 s.", "r²SCAN+rVV10 relaxation (16 atoms, 96 k-points, 5 steps): 89 s on 4 vCPUs (AMD EPYC).", "r²SCAN+rVV10 single point with band energies (16 atoms, 120 k-points, bands at 120 k-points): 74 s on 4 vCPUs (AMD EPYC 9R45).", "r²SCAN+rVV10 single point with density of states (16 atoms, 54 k-points, 432-point k-mesh for the density of states): 74 s on 4 vCPUs (Intel Xeon 6975P-C).", "r²SCAN+rVV10+SOC single point with density of states (16 atoms, 54 k-points, 432-point k-mesh for the density of states): 6 s on one H100 GPU.", "Together these used 80 vCPU-minutes and 17 s of an H100."]}}